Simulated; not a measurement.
{"formula": "SrY2S4", "space_group": "Fd-3m", "property": "relaxed structure and formation energy", "method": {"name": "r²SCAN+rVV10", "program": "dft"}, "notes": ["A learned potential took the relaxation's first steps, and DFT finished it. No distortion of lower symmetry was looked for, except any that an order of spins or orbitals brings, so the crystal may be unstable against one.", "The hull is built from a list of measured and predicted phases of these elements, in the same method. Most of those were relaxed by a learned potential and then loosely by DFT, which in a few left the potential's cell as it was.", "In our tests the cohesive energies of 22 transition metals missed by 0.4 eV per atom on average, and a compound carries its elements' errors in proportion.", "The gap in r²SCAN+rVV10 is typically 20 to 30% too narrow, by our tests."], "structure": {"origin_choice": 2, "cell": {"a": 11.644}, "sites": [["Sr", "8a", 0.125, 0.125, 0.125], ["Y", "16d", 0.5, 0.5, 0.5], ["S", "32e", 0.2646, 0.2646, 0.2646]], "relaxed_in": "r²SCAN+rVV10", "before_relaxation": {"source": "a calculated one from the Open Quantum Materials Database", "space_group": "Fd-3m", "origin_choice": 2, "cell": {"a": 11.701}, "sites": [["Sr", "8a", 0.125, 0.125, 0.125], ["Y", "16d", 0.5, 0.5, 0.5], ["S", "32e", 0.2647, 0.2647, 0.2647]]}}, "values": {"formation_energy_eV_per_atom": -2.377, "energy_above_hull_meV_per_atom": 107, "cohesive_energy_eV_per_atom": 5.65, "band_gap_eV": 2.86, "gap_is_direct": false, "least_direct_gap_eV": 2.97, "density_g_per_cm3": 3.31, "volume_Å3_per_atom": 28.19, "magnetic_order": "none", "dimensions_of_bonding": 3, "is_polar": false, "nearest_neighbours_Å": {"Y–S": 2.75, "Sr–S": 2.82}, "neighbours": {"Sr": "4 S at 2.82 Å [SrS₄ tetrahedron]", "Y": "6 S at 2.75 Å [YS₆ octahedron, angles 83 to 97°]", "S": "3 Y at 2.75 Å and 1 Sr at 2.82 Å"}, "lowest_mixture_of_other_formulas": [{"formula": "Y2S3", "space_group": "Pnma", "share_of_atoms": 0.714, "formation_energy_eV_per_atom": -2.427, "structure_is_from": "the Materials Project"}, {"formula": "SrS", "space_group": "Fm-3m", "share_of_atoms": 0.286, "formation_energy_eV_per_atom": -2.489, "structure_is_from": "the Materials Project"}], "energy_above_that_mixture_meV_per_atom": 68}, "measured": ["Measured on SrY2S4 (orthorhombic, Pnma): band gap 3.1 eV.", "Measured on SrY2S4 (Th3P4 type, I-43d): density 4.2 g/cm³ (pycnometer)."], "notes_on_the_results": {"notes": ["Through its 4 S, Sr shares corners with 12 Y. Through its 6 S, Y shares edges with 6 Y, and corners with 6 Sr.", "The formation energy is relative to fcc Sr (ferromagnetic in r²SCAN+rVV10, unlike the real metal; the moments lower that metal by about 8 meV per Sr atom), hcp Y (ferromagnetic in r²SCAN+rVV10, unlike the real metal; the moments lower that metal by about 40 meV per Y atom) and orthorhombic S₈.", "The crystal lies 107 meV per atom above another structure of this formula, one from the Materials Project in space group Pnma. That structure has a formation energy of −2.484 eV per atom and 24.3 Å³ per atom, and is listed with 28 atoms in its primitive cell. On its own mesh of k-points, that structure's gap is 2.2 eV in r²SCAN+rVV10. The Materials Project or the COD lists a sample in that space group.", "The Y₂S₃ in the mixture lies 10 meV per atom below a measured form, which is in space group P2_1/m (COD 4030479).", "No moments survive from a start with parallel spins.", "The band gap is indirect, from X to Γ. The least direct gap lies at Γ."], "on_the_method": {"known_error": "On compounds with a large volume per atom in our tests, it missed measured formation enthalpies by 0.06 eV per atom and volumes by 1.7% on average. Its competing phases and elements may have used any of our builds. Put on one zero, their energies agreed within 0.13 meV per atom in nine of ten, but about one magnetic run in fifty ended in another state."}}, "run_times": {"relaxation_and_ground_state": ["The learned potential PET-MAD, first guess at the structure, which DFT may not use (14 atoms): 13 s on 4 vCPUs (AMD EPYC).", "r²SCAN+rVV10 single point, 2 runs (14 atoms): 7 s (5×5×5 k-mesh) and 13 s (3×3×3 k-mesh, spin-polarised) on 4 vCPUs (Intel Xeon).", "r²SCAN+rVV10 relaxation (14 atoms, 3×3×3 k-mesh, 4 steps): 8 s on 4 vCPUs (Intel Xeon).", "r²SCAN+rVV10 single point with band energies, 2 runs (14 atoms, 3×3×3 k-mesh): 11 s (bands at 10 k-points) and 16 s (bands at 22 k-points) on 4 vCPUs (Intel Xeon).", "Together these used 4.5 vCPU-minutes."]}}